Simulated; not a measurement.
{"formula": "Ni5Pt6Sb", "space_group": "Immm", "property": "orbital make-up of the electronic states", "method": {"name": "r²SCAN, with Löwdin's projections of the states", "program": "our DFT code", "known_error": "In our tests on 61 crystals, our DFT code and VASP agreed within 0.05 eV on a centre and 1 point on a share nine times in ten, but another choice of orbitals often changes a share by 10 to 60% of itself, and typically moves a centre by 0.1 eV, or by 0.3 for an early metal's d and 0.7 for a metal's p."}, "notes": ["Our DFT code projects the states on free atoms' orbitals, made orthogonal by Löwdin's method, and our own script averages over energy, so counts and shares are approximate.", "A shell's centre is the mean energy of the middle 80% of its filled states, over all its element's atoms, and its marks are the means around their 10% and 90% points. Its count includes its share of the bonds, so a formally empty shell has one too.", "Energies are from the Fermi level, and states are counted down to −12 eV, or −17 for Sb 5s and Sb 5p. A shell may have gaps between its marks, so its centre is a mean and needn't be a level. Weight in a distant band can pull a mark far out, and the centre too.", "Densities of states are of both spins, and are converged to about 5%, except beside narrow peaks and in dips. Those at the Fermi level are averaged over about 0.1 eV, so beside a steep edge they take in its tail.", "The rest of the states lies in shells that aren't named, such as most elements' outer s, or in no orbital, as between the atoms. Most metals' empty p shells aren't projected on, so their neighbours' counts and shares take in part of that weight.", "These states are calculated without spin–orbit coupling, which would split Pt 5d and Sb 5p.", "The remaining notes are on the crystal's structure and ground state.", "r²SCAN can give a metal moments that are too large, or that the real one lacks, and can choose the wrong order."], "values": {"filled_shells": {"Ni 3d": {"electrons_per_atom": 8.7, "centre_eV": -1.99, "lower_mark_eV": -4.3, "upper_mark_eV": -0.6}, "Pt 5d": {"electrons_per_atom": 9.0, "centre_eV": -3.72, "lower_mark_eV": -6.0, "upper_mark_eV": -1.2}, "Sb 5s": {"electrons_per_atom": 1.6, "centre_eV": -10.75, "lower_mark_eV": -12.5, "upper_mark_eV": -2.5}, "Sb 5p": {"electrons_per_atom": 3.3, "centre_eV": -5.66, "lower_mark_eV": -8.1, "upper_mark_eV": -1.7}}, "states_at_the_fermi_level_per_eV_per_atom": 0.8, "mean_states_per_eV_per_atom_in_ranges_from_the_fermi_level": {"−1.5 to 0 eV": 1.47, "−0.3 to 0 eV": 0.89, "0 to 0.3 eV": 0.74, "0 to 1.5 eV": 0.54}, "shares_at_the_fermi_level_percent": {"Ni 3d": 58, "Pt 5d": 30, "Sb 5p": 2, "Sb 5s": 1, "the rest": 9}, "states_at_the_fermi_level_per_eV_per_atom_of_its_element": {"Ni 3d": 1.11, "Pt 5d": 0.47, "Sb 5s": 0.096, "Sb 5p": 0.22}}, "structure": {"cell": {"a": 3.921, "b": 7.268, "c": 11.708}, "sites": [["Ni", "2a", 0, 0, 0], ["Ni", "4i", 0, 0, 0.3298], ["Ni", "4j", 0.5, 0, 0.1695], ["Pt", "4h", 0, 0.2689, 0.5], ["Pt", "8l", 0, 0.2457, 0.1697], ["Sb", "2d", 0.5, 0, 0.5]], "relaxed_in": "r²SCAN", "starting_structure": "a calculated one from the Alexandria database"}, "ground_state": {"method": "r²SCAN", "program": "our DFT code", "energy_above_hull_meV_per_atom": 41, "magnetic_order": "ferromagnetic"}, "notes_on_the_results": {"notes": ["Within 1.5 eV of the Fermi level the density of states, per eV and atom and averaged over about 0.1 eV, is highest (2.03) at −1.20 eV. Within 1.5 eV of the Fermi level it is lowest (0.32) at +1.10 eV."]}, "run_times": {"this_property": ["Our DFT code, r²SCAN single point with density of states (12 atoms, 10×10×10 k-mesh, 19×19×19 k-mesh for the density of states, spin-polarised): 8.9 min on 16 vCPUs (Intel Xeon)."]}}